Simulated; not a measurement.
{"formula": "LaY2MgAu4", "space_group": "R-3m", "property": "Bader charges", "method": {"name": "r²SCAN, with Bader's analysis of the density", "program": "our DFT code", "known_error": "In our tests on over 100 crystals, our DFT code's and VASP's mean charges of an element differed by 0.01 e in the median, and by about 0.3 e at most, in perchlorates, where our DFT code's match a calculation with all the electrons."}, "notes": ["Sites are numbered by element in the order of the structure's list, and are given only where an element's atoms differ by 0.05 e or more.", "A Bader charge is not an oxidation state: in a salt it's usually smaller, and in an alloy it also counts how the atoms share the space.", "Our own script averages the atoms' charges, and gives any maximum of the density on a bond between two like atoms of a non-metal or metalloid to those atoms.", "Electrons between the atoms, as in an electride, count as an atom's unless the density has a maximum there.", "The values leave out spin–orbit coupling."], "structure": {"cell": {"a": 4.986, "c": 25.822}, "sites": [["La", "3a", 0, 0, 0], ["Y", "6c", 0, 0, 0.2387], ["Mg", "3b", 0, 0, 0.5], ["Au", "6c", 0, 0, 0.122], ["Au", "6c", 0, 0, 0.3923]], "relaxed_in": "r²SCAN", "starting_structure": "a calculated one from the Alexandria database"}, "values": {"mean_charges_e": {"La": 1.55, "Y": 1.73, "Mg": 1.54, "Au": -1.64}, "charges_of_unlike_sites_e": {"Au1": -1.68, "Au2": -1.6}, "mean_basin_volumes_Å3": {"La": 22.5, "Y": 15.7, "Mg": 6.7, "Au": 31.2}}, "ground_state": {"method": "r²SCAN", "program": "our DFT code", "energy_above_hull_meV_per_atom": 49, "magnetic_order": "none"}, "run_times": {"this_property": ["Our DFT code, r²SCAN single point with Bader charges (8 atoms, 500 k-points): 21 s on 4 vCPUs (AMD EPYC)."]}}